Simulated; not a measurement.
{"formula": "Ru2Al9", "space_group": "P2_1/c", "property": "Mössbauer parameters", "of": {"nucleus": "99Ru"}, "method": {"name": "r²SCAN", "program": "dft", "known_error": "In our tests its isomer shifts missed 11 measured ones by 0.06 mm/s on average, of a range of 1.9."}, "notes": ["The parameters are for atoms at rest. Velocities are for the γ ray of 89.4 keV. The coupling is eQVzz, for the excited level's tabulated quadrupole moment Q of +231 mb (Stone, IAEA, INDC(NDS)-0833, 2021).", "The isomer shift is against Ru metal, from the density at the nucleus by a straight line that is fitted to the measured shifts of 11 sites. Four of those are complex ions, which we calculated in salts of our own choice. We haven't compared this nucleus's calculated couplings with measured ones."], "structure": {"cell": {"a": 6.313, "b": 6.485, "c": 8.745, "beta": 95.98}, "sites": [["Ru", "4e", 0.2626, 0.1229, 0.8323], ["Al", "2a", 0, 0, 0], ["Al", "4e", 0.0912, 0.7013, 0.2219], ["Al", "4e", 0.227, 0.1142, 0.5425], ["Al", "4e", 0.3868, 0.6903, 0.4953], ["Al", "4e", 0.407, 0.0317, 0.2684]], "relaxed_in": "r²SCAN", "starting_structure": "a guess, made by putting other elements into another crystal's structure, and relaxing or resizing it with learned potentials"}, "values": {"sites": {"Ru": {"isomer_shift_mm_per_s": -0.19, "quadrupole_coupling_mm_per_s": -0.16, "Vzz_1e21_V_per_m2": -2.13, "asymmetry": 0.42, "Vzz_axis": "at 64° to its shortest bond (to Al)"}}}, "ground_state": {"method": "r²SCAN", "program": "dft", "energy_above_hull_meV_per_atom": 60, "magnetic_order": "none"}, "notes_on_the_results": {"notes": ["By Löwdin's projections, Ru's d orbitals hold 7.78 electrons, and dxy + dx²−y² − (dxz + dyz)/2 − dz² is −0.02, with z along the axis of Vzz. These counts move charge from anions to cations, so they compare only between sites with like neighbours, and to about 0.03 electron. A positive imbalance makes Vzz more positive, but uneven p orbitals, which aren't counted, often outweigh it."]}, "run_times": {"this_property": ["r²SCAN single point with electric field gradients, 2 runs (22 atoms): 12 s (280 k-points) and 19 s (540 k-points) on 16 vCPUs (AMD EPYC).", "r²SCAN single point (22 atoms, 280 k-points): 17 s on 16 vCPUs (AMD EPYC).", "Together these used 13 vCPU-minutes."]}}